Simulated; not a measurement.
{"formula": "Cs2Li2RhO4", "space_group": "Immm", "property": "magnetic ground state among collinear orders", "method": {"name": "r²SCAN", "program": "dft", "known_error": "On insulators without a U in our tests, it told rightly whether a magnet has a net moment or is an antiferromagnet in 124 of 135, missed measured ordered moments by 0.4 μB on average, and gave an order to 9 of 22 that really have none. Its competing phases and elements may have used any of our builds. Put on one zero, their energies agreed within 0.13 meV per atom in nine of ten, but about one magnetic run in fifty ended in another state."}, "notes": ["The moments are spins alone, and a site's is that within a sphere whose radius is about 0.4 of its atom's shortest bond. That holds only a third to three quarters of a 4d or 5d ion's spin.", "A label such as O2 counts that element's sites, in the structure's order."], "caution": "Some of these results are doubtful; see the notes after them.", "values": {"magnetic_order": "antiferromagnetic", "kind_of_order_is_decided_in_this_method": true, "net_moment_μB_per_formula_unit": 0.0, "site_moments_μB": {"Rh": [0.48, -0.48], "O2": [0.17, -0.17]}, "list_of_orders": [{"order": "the ground state's order (spins opposed in none of the Rh–Rh pairs at 3.50 Å, all at 6.24 Å and half at 7.55 Å)", "energy_meV_per_magnetic_atom": -1.5}, {"order": "spins opposed in none of the Rh–Rh pairs at 3.50 Å, none at 6.24 Å and all at 7.55 Å", "energy_meV_per_magnetic_atom": -0.1}, {"order": "parallel spins", "energy_meV_per_magnetic_atom": 0}, {"order": "spins opposed in half of the Rh–Rh pairs at 3.50 Å, all at 6.24 Å and half at 7.55 Å", "energy_meV_per_magnetic_atom": 0.2}, {"order": "spins opposed in all of the Rh–Rh pairs at 3.50 Å, all at 6.24 Å and half at 7.55 Å", "energy_meV_per_magnetic_atom": 2.2}]}, "structure": {"cell": {"a": 3.501, "b": 6.233, "c": 13.296}, "sites": [["Cs", "4i", 0, 0, 0.3596], ["Li", "4i", 0, 0, 0.1215], ["Rh", "2b", 0, 0.5, 0.5], ["O", "4g", 0, 0.1975, 0], ["O", "4j", 0.5, 0, 0.1497]], "relaxed_in": "r²SCAN", "starting_structure": "a calculated one from the Alexandria database"}, "ground_state": {"method": "r²SCAN", "program": "dft", "energy_above_hull_meV_per_atom": 63}, "notes_on_the_results": {"notes": ["By their coarse meshes of k-points, the list's energies can be several meV off.", "The crystal's relaxation began in space group C2/m with 9 atoms in the primitive cell, and ended within 0.03 Å of the higher symmetry of space group Immm.", "Spins are parallel out to 3.50 Å, and opposed in all of the Rh–Rh pairs at 6.23 Å and in none at 7.00 Å. The spins form alternating (0 1 −1) layers, 5.7 Å apart.", "This is the lowest state found from eight collinear starts. The list's distances and energies, per Rh, are from rougher runs with fewer k-points, on the structure relaxed from parallel spins. With the two compared states relaxed and with the full k-points, this state lies 1.5 meV per Rh below parallel spins. The list leaves out further states, from +1.6 up.", "Without a U, the gap in r²SCAN of a compound with moments on an open d shell can be several times too narrow.", "The ground state leaves out spin–orbit coupling, which is strong on Rh, and can change or remove the moments, and with them the order and any gap."]}}